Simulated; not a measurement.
{"formula": "BaCuScTeSe2", "space_group": "Cmcm", "property": "large polarons", "method": {"name": "r²SCAN+rVV10, by Fröhlich's model and Feynman's solution of it, from the band masses, the Born charges and the vibrations at Γ, with the response to a field in r²SCAN", "program": "dft", "known_error": "In our tests on six simple semiconductors and halides, the electrons' coupling lay within 20% of the value that follows from measurements in five (listed by Devreese, arXiv:cond-mat/0004497) and was half of it in CuCl (whose measured phonon we took from memory), and holes, edges of d or f bands and compounds of Pb, Bi or Po weren't tested."}, "notes": ["Spin–orbit coupling is left out. Where an edge is made of the levels of Te or Se, other than s levels, it can change that carrier's mass severalfold, and the other values change with the mass.", "Masses are in electron masses, at the polar phonons' energy from each band edge, and α is the Fröhlich coupling. The model leaves out short-range forces, which can trap a carrier whatever its α.", "Here k is in the reciprocal vectors of the cell that is given.", "The remaining notes are on the crystal's structure and ground state.", "r²SCAN+rVV10 puts Cu's and Ag's filled d levels too high, so such a compound's gap is typically 0.6 to 1.1 eV too narrow, and can close."], "caution": "Some of these results are doubtful; see the notes after them.", "structure": {"cell": {"a": 4.112, "b": 14.274, "c": 10.663}, "sites": [["Ba", "4c", 0, 0.2315, 0.25], ["Cu", "4c", 0, 0.5319, 0.25], ["Sc", "4a", 0, 0, 0], ["Te", "4c", 0, 0.9221, 0.25], ["Se", "8f", 0, 0.3766, 0.5576]], "relaxed_in": "r²SCAN+rVV10", "starting_structure": "a calculated one from the Open Quantum Materials Database"}, "values": {"electron_frohlich_coupling": 1.73, "electron_polaron_binding_meV": 39, "electron_polaron_mass_m_e": 1.1, "hole_frohlich_coupling": 1.28, "hole_polaron_binding_meV": 28, "hole_polaron_mass_m_e": 0.51, "mean_longitudinal_polar_phonon_meV": 22}, "ground_state": {"method": "r²SCAN+rVV10", "program": "dft", "energy_above_hull_meV_per_atom": 40, "magnetic_order": "none"}, "notes_on_the_results": {"notes": ["ε∞ is 8.18 and ε₀ is 20.2, and 1/ε∞ − 1/ε₀, as a mean over directions, is 0.0722. The longitudinal polar modes that screen most lie between 13 and 31 meV.", "Electrons, at the zone-boundary point k = (0, 1, 0): the conductivity mass is 0.75, and α uses ⟨√m⟩² = 0.86. Summed over the polar modes, α is 1.73, and with a mean phonon of 22 meV the length √(ħ/2mω) is 14.2 Å. The polaron is bound by 38.8 meV, and its mass is 1.1. With the band's anisotropy, the coupling is taken to add to the polaron's mass as α = 2.02 would in a round band. By direction and band, the masses run from about 0.38 to 1.8 or more, so one mass stands for them only roughly.", "Holes, at Γ: the conductivity mass is 0.37, and α uses ⟨√m⟩² = 0.47. Summed over the polar modes, α is 1.28, and with a mean phonon of 22 meV the length √(ħ/2mω) is 19.3 Å. The polaron is bound by 28.4 meV, and its mass is 0.51. With the band's anisotropy, the coupling is taken to add to the polaron's mass as α = 1.64 would in a round band. By direction and band, the masses run from about 0.17 to 1.8 or more, so one mass stands for them only roughly.", "With so narrow a calculated gap, ε∞ and a light band's mass can be far off, and the polarons' values with them."]}, "run_times": {"this_property": ["r²SCAN+rVV10 finite-difference Γ-point phonons with their ground state (12 atoms, 144 k-points): 1.8 min on 16 vCPUs (AMD EPYC).", "r²SCAN DFPT permittivity and Born charges with their ground state (12 atoms, 144 k-points, further k-points of its own for the field's response): 88 s on 16 vCPUs (AMD EPYC).", "r²SCAN+rVV10 single point with band energies, 2 runs (12 atoms, 96 k-points, bands at 56 k-points): 11 to 32 s each on 16 vCPUs (AMD EPYC).", "Together these used 63 vCPU-minutes."]}}